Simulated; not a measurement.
{"formula": "Sr2MgWO6", "space_group": "I4/m", "property": "point defect", "of": {"defect": "Li on Sr's site"}, "method": {"name": "HSE06 supercell at one k-point, with the atoms held where r²SCAN left them after a search in PBEsol, and corrected for its size", "program": "VASP 6.6.1, with our DFT code for the band gap and the permittivities, and pydefect 0.10.1 for the correction", "known_error": "Only two deep acceptors' levels were checked, which were 0.06 and 0.13 eV deeper than measured; it binds localised holes less deeply than our study in r²SCAN, by up to 2 eV in the widest gaps."}, "notes": ["Charges from +3 to −1 were calculated, in a supercell of 60 atoms whose images lie 9.7 Å apart. There, at one mean-value k-point, away from Γ, VASP relaxed 15 defect structures with PBEsol, and then, with r²SCAN, the best at each charge that the defect held. A relaxation stops, often at its first step in the second functional, once it is predicted to gain under 4 meV more in the first or 8 meV in the second, and that gain is counted. One that runs out of steps may have up to 50 meV left. The size correction (after Kumagai and Oba) uses a static permittivity of 19 to 22 by axis.", "Only the nearest neighbours are listed, so longer bonds may be left out.", "In such a compound of W, HSE06's gap may be too wide as well as too narrow, and the levels' depths err with it.", "The remaining notes are on the crystal's structure and ground state.", "In a wide-gap oxide of Ti, V, Nb, Ta, Mo or W, the gap in r²SCAN is typically 0 to 15% below the measured edge of absorption, by our tests."], "caution": "Some of these results are doubtful; see the notes after them.", "structure": {"cell": {"a": 5.57, "c": 7.971}, "sites": [["Sr", "4d", 0, 0.5, 0.25], ["Mg", "2a", 0, 0, 0], ["W", "2b", 0, 0, 0.5], ["O", "4e", 0, 0, 0.259], ["O", "8h", 0.2238, 0.2946, 0]], "relaxed_in": "r²SCAN", "starting_structure": "a calculated one from the Materials Project"}, "values": {"host_band_gap_eV": 4.46, "stable_charges": null, "transition_levels": [{"charges": "+2/-1", "above_valence_band_eV": null, "below_conduction_band_eV": null}]}, "ground_state": {"method": "r²SCAN", "program": "our DFT code", "energy_above_hull_meV_per_atom": 0, "magnetic_order": "none"}, "notes_on_the_results": {"notes": ["VASP then ran HSE06 on four of the defect's structures and on the perfect cell, with the atoms held. Those are the states that were stable in r²SCAN or might become so, and the hybrid hasn't tested any other charge. The valence-band top is the perfect cell's highest level, moved by r²SCAN's step from its k-point to the true top, and the gap of 4.5 eV is HSE06's by our DFT code. These values leave out spin–orbit coupling, which narrows the ground state's gap by 0.02 eV.", "The study in r²SCAN has these doubts. The closed shell at a charge of +1 came out unstable beside a stable open one, from whose structure it wasn't started. So a lower form or spin of it may have been missed, and its energy and levels aren't settled. By this method a hole also traps itself in the perfect crystal, by 0.57 eV, so no more than the rest of its depth binds it to the defect. The hybrid ran only on its structures, so a level beside a charge of +1 isn't settled here either.", "As the Fermi level rises through the gap, the defect's charge seems to go from +2 to −1. (+2/−1) isn't settled, and came out 0.82 eV above the valence-band top and 3.63 eV below the conduction-band bottom. It takes more than one electron at once (negative U), and there the charge +1 lies 0.01 eV higher and 0 lies 0.21 eV higher.", "Counting from the valence-band top, the study from r²SCAN's energies, in the same gap, has (+2/0) at 0.76 eV; (0/−1) at 0.88 eV. That study's energy at a charge of 0 isn't plain r²SCAN's, whose self-interaction tends to spread a carrier. The trapped hole's energy is taken from its orbital, as calculated in the same structure without that carrier. Not all of that study's levels are settled.", "At a charge of −1, it has 6 O at 1.99 to 2.92 Å, where Sr had 12 O at 2.61 to 3.01 Å (of which 6 O are now 3.08 to 3.70 Å away), and lies 0.9 Å off the site. At a charge of +2, with one unpaired electron and 79% of the atoms' spin on two O, it has 7 O at 2.03 to 2.84 Å, where Sr had 12 O at 2.61 to 3.01 Å (of which 5 O are now 3.02 to 3.58 Å away), and lies 0.8 Å off the site, and one O atom has moved 1.6 Å off its site, and two O have formed a bond of 1.41 Å.", "At a charge of +2, HSE06 leaves a force of 2.5 eV/Å, net of any in the perfect cell, on an atom, so that state might gain up to some tenths of an eV by relaxing. With self-interaction taken out, the study in r²SCAN traps a hole 0.88 eV from the valence-band top, at a charge of 0. Methods can differ by half an eV or more on such a carrier, even on one structure."]}, "run_times": {"this_property": ["Our DFT code, HSE06 single point with band energies (10 atoms, 4×4×4 k-mesh, bands at 5 k-points): 20 s on 16 vCPUs (AMD EPYC).", "Our DFT code, r²SCAN single point with band energies (10 atoms, 6×6×6 k-mesh, bands at 4 k-points): 6 s on 4 vCPUs (AMD EPYC).", "Our DFT code, r²SCAN DFPT Γ-point phonons, permittivity and Born charges with their ground state (10 atoms, 4×4×4 k-mesh, further k-points of its own for the field's response): 9 s on 16 vCPUs (AMD EPYC).", "pydefect, finite-size charge corrections, 32 runs: 2 to 3 s each on 4 vCPUs, summing to 78 s.", "Its runs, timed or not, include those on the perfect crystal, and the semilocal search for the defect's structures."]}}